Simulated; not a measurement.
{"formula": "Ti3CTe3", "space_group": "P2_1/m", "property": "relaxed structure and formation energy", "method": {"name": "r²SCAN+rVV10", "program": "dft", "known_error": "On layered crystals in our tests, it missed measured formation enthalpies by 0.08 eV per atom and volumes by 1.9% on average. Its competing phases and elements may have used any of our builds. Put on one zero, their energies agreed within 0.13 meV per atom in nine of ten, but about one magnetic run in fifty ended in another state."}, "notes": ["A learned potential took the relaxation's first steps, and DFT finished it. No distortion of lower symmetry was looked for, except any that an order of spins or orbitals brings, so the crystal may be unstable against one.", "The values with spin–orbit coupling rest on a further run, with no atom moved. All the others leave it out.", "The hull is built from a list of measured and predicted phases of these elements, in the same method. Most of those were relaxed by a learned potential and then loosely by DFT, which in a few left the potential's cell as it was.", "In our tests the cohesive energies of 22 transition metals missed by 0.4 eV per atom on average, and a compound carries its elements' errors in proportion.", "The states at the Fermi level are averaged over about 0.1 eV.", "A label such as Ti1 counts that element's sites, in the structure's order.", "Our list of phases has no other structure of this formula, so none was compared."], "structure": {"cell": {"a": 7.666, "b": 3.443, "c": 10.844, "beta": 92.51}, "sites": [["Ti", "2e", 0.0847, 0.25, 0.4072], ["Ti", "2e", 0.1122, 0.25, 0.7997], ["Ti", "2e", 0.7143, 0.25, 0.387], ["C", "2e", 0.1103, 0.25, 0.6072], ["Te", "2e", 0.1388, 0.25, 0.1397], ["Te", "2e", 0.6213, 0.25, 0.6207], ["Te", "2e", 0.6244, 0.25, 0.1377]], "relaxed_in": "r²SCAN+rVV10", "before_relaxation": {"source": "a calculated one from the Alexandria database", "space_group": "P2_1/m", "cell": {"a": 7.743, "b": 3.434, "c": 11.133, "beta": 92.69}, "sites": [["Ti", "2e", 0.0837, 0.25, 0.4089], ["Ti", "2e", 0.1111, 0.25, 0.7921], ["Ti", "2e", 0.7167, 0.25, 0.3891], ["C", "2e", 0.1084, 0.25, 0.6038], ["Te", "2e", 0.1389, 0.25, 0.1463], ["Te", "2e", 0.6193, 0.25, 0.6179], ["Te", "2e", 0.6257, 0.25, 0.1434]]}}, "values": {"formation_energy_eV_per_atom": -0.827, "energy_above_hull_meV_per_atom": 84, "cohesive_energy_eV_per_atom": 5.11, "band_gap_eV": 0.0, "states_at_fermi_level_per_eV_per_atom": 0.37, "unenhanced_sommerfeld_coefficient_mJ_per_K2_per_mol_of_atoms": 0.88, "density_g_per_cm3": 6.25, "volume_Å3_per_atom": 20.42, "magnetic_order": "none", "formation_energy_with_spin_orbit_eV_per_atom": -0.823, "band_gap_with_spin_orbit_eV": 0.0, "states_at_fermi_level_with_spin_orbit_per_eV_per_atom": 0.38, "dimensions_of_bonding": 2, "is_polar": false, "nearest_neighbours_Å": {"Ti–C": 2.09, "Ti–Te": 2.66}, "neighbours": {"Ti1": "3 C (1 at 2.17 and 2 at 2.28 Å), 7 Ti at 2.84 to 3.17 Å and 3 Te (2 at 2.86 and 1 at 2.95 Å) [TiC₃Te₃ octahedron, angles 74 to 98°]", "Ti2": "1 C at 2.09 Å, 5 Te (2 at 2.68, 2 at 2.72 and 1 at 3.68 Å) and 6 Ti (2 at 3.01, 2 at 3.16 and 2 at 3.44 Å) [1 more Te at 4.16 Å]", "Ti3": "2 C at 2.18 Å (104° apart), 4 Te (1 at 2.66, 1 at 2.76 and 2 at 3.09 Å) and 5 Ti (1 at 2.84, 2 at 3.01 and 2 at 3.17 Å) [TiC₂Te₄ octahedron, uneven bonds, angles 68 to 104°]", "C": "6 Ti at 2.09 to 2.28 Å", "Te1": "4 Ti (2 at 2.68, 1 at 2.95 and 1 at 3.68 Å)", "Te2": "5 Ti (1 at 2.66, 2 at 2.86 and 2 at 3.09 Å)", "Te3": "3 Ti (2 at 2.72 and 1 at 2.76 Å)"}, "lowest_mixture_of_other_formulas": [{"formula": "Ti5Te8", "space_group": "C2/m", "share_of_atoms": 0.464, "formation_energy_eV_per_atom": -0.867, "structure_is_from": "the Materials Project"}, {"formula": "TiC", "space_group": "Fm-3m", "share_of_atoms": 0.286, "formation_energy_eV_per_atom": -1.013, "structure_is_from": "the Materials Project"}, {"formula": "Ti3Te4", "space_group": "C2/m", "share_of_atoms": 0.25, "formation_energy_eV_per_atom": -0.875, "structure_is_from": "the Materials Project"}], "energy_above_that_mixture_meV_per_atom": 84}, "notes_on_the_results": {"notes": ["Through its 3 C and 3 Te, Ti1 shares edges with 10 Ti, and corners with 6 Ti (Ti–C/Te–Ti 169 to 176°). Through its 1 C and 5 Te, Ti2 shares edges with 8 Ti, and corners with 2 Ti (Ti–C/Te–Ti 169 to 175°). Through its 2 C and 4 Te, Ti3 shares edges with 10 Ti, and corners with 4 Ti (Ti–C/Te–Ti 172 to 176°).", "The strongest bonds, judged by their lengths, form layers, and the shortest contact between those is Ti–Te at 3.68 Å.", "The formation energy is relative to ω-Ti (lower in r²SCAN+rVV10 than its usual form), graphite and trigonal Te.", "No lower state came from starting with parallel or opposed spins."]}, "run_times": {"relaxation_and_ground_state": ["The learned potential PET-MAD, first guess at the structure, which DFT may not use (14 atoms): 9 s on 4 vCPUs (AMD EPYC).", "r²SCAN+rVV10 single point (14 atoms, 30 k-points, spin-polarised): 26 s on 4 vCPUs (Intel Xeon).", "r²SCAN+rVV10 single point, 11 runs (light settings): from 7 s (14 atoms, 120 k-points) to 59 s (28 atoms, 60 k-points, spin-polarised) on 16 vCPUs (Intel Xeon), summing to 4.1 min.", "r²SCAN+rVV10 relaxation, 2 runs (14 atoms): 34 s (140 k-points, 8 steps) and 41 s (330 k-points, 4 steps) on 16 vCPUs (Intel Xeon).", "r²SCAN+rVV10 single point with band energies (14 atoms, 144 k-points, bands at 226 k-points): 19 s on 16 vCPUs (Intel Xeon).", "r²SCAN+rVV10 single point with density of states (14 atoms, 72 k-points, 576-point k-mesh for the density of states): 29 s on 16 vCPUs (Intel Xeon).", "r²SCAN+rVV10+SOC single point with density of states (14 atoms, 72 k-points, 576-point k-mesh for the density of states): 83 s on 16 vCPUs (Intel Xeon).", "Together these used 2.0 vCPU-hours."]}}